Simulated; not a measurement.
{"formula": "Ac2AsH3", "space_group": "C2/m", "property": "effective masses", "method": {"name": "r²SCAN without spin–orbit coupling or phonons, as the bare bands' conductivity masses, averaged over each edge's carriers at 300 K", "program": "The DFT code and BoltzTraP2 26.3.1", "known_error": "In our tests against HSE06 with spin–orbit coupling, r²SCAN's mean masses were 8% off for the electrons of 12 semiconductors and 13% off for the holes of nine, which were mostly too light."}, "notes": ["A carrier's mass is the harmonic mean over directions.", "The distance to the next band is the least at one k-point, among the states within 0.1 eV of the edge.", "Spin–orbit coupling on its heavy atoms can change the masses markedly.", "Coordinates of k are in the reciprocal axes of the conventional cell.", "The remaining notes are on the crystal's structure and ground state.", "The gap in r²SCAN is typically 20 to 30% too narrow, by our tests."], "values": {"electron_mass_mₑ": 0.41, "electron_masses_by_direction_mₑ": {"along b": 0.24, "at 28° from the normal to the ab plane": 0.36, "at 9° from [10−1]": 2.9}, "electron_density_of_states_mass_mₑ": 0.76, "effective_density_of_conduction_states_at_300_K_per_cm3": 1.7e+19, "conduction_bottom_at": "zone-boundary point k = (1, 0, −0.5)", "distance_to_the_next_conduction_band_eV": 0.51, "hole_mass_mₑ": 1.0, "hole_masses_by_direction_mₑ": {"at 15° from a": 0.66, "along b": 1.3, "at 15° from the normal to the ab plane": 1.8}, "hole_density_of_states_mass_mₑ": 1.7, "effective_density_of_valence_states_at_300_K_per_cm3": 5.8e+19, "valence_top_at": "near k = (0.08, 0.09, 0)", "distance_to_the_next_valence_band_eV": 0.0}, "structure": {"cell": {"a": 16.011, "b": 4.194, "c": 7.709, "beta": 115.77}, "sites": [["Ac", "4i", 0.0254, 0, 0.2541], ["Ac", "4i", 0.2891, 0, 0.2874], ["As", "4i", 0.3697, 0, 0.9577], ["H", "4i", 0.0958, 0, 0.6244], ["H", "4i", 0.1949, 0, 0.4822], ["H", "4i", 0.4347, 0, 0.5772]], "relaxed_in": "r²SCAN", "starting_structure": "a calculated one from the Alexandria database"}, "ground_state": {"method": "r²SCAN", "program": "dft", "energy_above_hull_meV_per_atom": 45, "magnetic_order": "none"}, "run_times": {"this_property": ["r²SCAN single point with band energies, 5 runs (12 atoms, 48 k-points): from 13 s (bands at 72 k-points) to 26 s (bands at 320 k-points) on 16 vCPUs (Intel Xeon), summing to 90 s.", "r²SCAN single point with band energies (12 atoms, 48 k-points, bands at 1 k-point): 15 s on 4 vCPUs (Intel Xeon).", "BoltzTraP2, band interpolation and Boltzmann transport (12 atoms, 6 bands, 577 irreducible k-points): 5 s on 4 vCPUs (AMD EPYC).", "Together these used 25 vCPU-minutes."]}}